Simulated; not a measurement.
{"formula": "HoMnO3", "space_group": "P6_3cm", "property": "the elastic constants, and the bulk, shear and Young's moduli, in a hybrid", "method": {"name": "small strains in a hybrid, starting from the crystal as relaxed in HSEsol", "program": "dft", "run_in": "HSEsol", "as_run": ["The DFT code strained the relaxed crystal in HSEsol. Its stresses aren't corrected for its coarse k-mesh, since we make no such correction for a magnetic insulator."], "in_general": "The crystal is strained slightly along each independent direction, in the hybrid that relaxed it and its own magnetic order. Each cell's atoms are relaxed on a coarse k-mesh, and r²SCAN's change of stress on a fine one corrects for that, except in a magnetic or correlated insulator, or where a strain nearly closes r²SCAN's gap. The moduli are Hill's means at 0 K. The DFT code relaxes the crystal and each strained cell's atoms, and gives the stresses. Our own scripts combine them and fit the constants.", "caveats": ["Our PAW files hold the 4f electrons of Ho in the core, as those of a trivalent ion, so its 4f moments and levels are left out unless a method treats that shell by name."]}, "notes": ["The DFT code strained the relaxed crystal in HSEsol. Its stresses aren't corrected for its coarse k-mesh, since we make no such correction for a magnetic insulator."], "structure": {"cell": {"a": 6.037, "c": 11.291}, "sites": [["Ho", "2a", 0, 0, 0], ["Ho", "4b", "1/3", "2/3", 0.046], ["Mn", "6c", 0.3337, 0, 0.2763], ["O", "2a", 0, 0, 0.2997], ["O", "4b", "1/3", "2/3", 0.2563], ["O", "6c", 0.3053, 0, 0.1132], ["O", "6c", 0.3606, 0, 0.4392]], "relaxed_in": "HSEsol", "starting_structure": "a measured one from the Crystallography Open Database"}, "values": {"bulk_modulus_in_GPa": 185, "shear_modulus_in_GPa": 85, "Young's_modulus_in_GPa": 220}, "notes_on_the_results": {"notes": ["Elastic constants in GPa (atoms relaxed under strains of about 1%, x along a and y in the plane of a and b, averaged over magnetic domains): C₁₁ = 253, C₁₂ = 127, C₁₃ = 143, C₃₃ = 367, C₄₄ = 110.", "A polycrystal, by Hill's mean: bulk modulus 185 GPa, shear modulus 84.7 GPa, Young's modulus 220 GPa, Poisson's ratio 0.30."], "on_the_method": {"caveats": ["Its ground state is ferrimagnetic by opposed spins, unequal in size or number, on sites that are all alike in the starting structure."]}}, "run_times": {"this_calculation": ["HSEsol relaxation in a fixed cell for the elastic constants, 7 runs (30 atoms, 18 k-points, spin-polarised): from 16 min (5 steps) to 87 min (13 steps) on 16 vCPUs, summing to 4.4 h."]}}